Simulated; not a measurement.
{"formula": "La4CO3", "space_group": "P2/c", "property": "electric field gradients and quadrupole couplings", "method": {"name": "r²SCAN", "program": "dft", "known_error": "In our tests on 74 crystals, 83 quadrupole couplings of various elements lay typically 10% from the measured ones, and within 25% four times in five, though small ones can be far off."}, "notes": ["The gradients are for atoms at rest. Vzz is the tensor's principal value of largest size. A coupling is the size of eQVzz/h, for the isotope's tabulated quadrupole moment Q (Stone, IAEA, INDC(NDS)-0833, 2021). A site's number counts its element's sites in the structure's order."], "caution": "Some of these results are doubtful; see the notes after them.", "values": {"sites": {"La1": {"Vzz_1e21_V_per_m2": 11.6, "asymmetry": 0.44, "Vzz_axis": "towards a neighbouring O", "isotope": "139La", "quadrupole_coupling_size_MHz": 57.9, "highest_NQR_line_MHz": 12.2}, "La2": {"Vzz_1e21_V_per_m2": -11.7, "asymmetry": 0.2, "Vzz_axis": "along its bonds to C and O", "isotope": "139La", "quadrupole_coupling_size_MHz": 58.5, "highest_NQR_line_MHz": 12.5}, "C": {"Vzz_1e21_V_per_m2": -0.03}, "O1": {"Vzz_1e21_V_per_m2": 0.43, "asymmetry": 0.87, "isotope": "17O", "quadrupole_coupling_size_MHz": 0.269, "highest_NQR_line_MHz": 0.073}, "O2": {"Vzz_1e21_V_per_m2": 0.6, "asymmetry": 0.08, "isotope": "17O", "quadrupole_coupling_size_MHz": 0.373, "highest_NQR_line_MHz": 0.112}, "O3": {"Vzz_1e21_V_per_m2": -0.5, "asymmetry": 0.81, "isotope": "17O", "quadrupole_coupling_size_MHz": 0.307, "highest_NQR_line_MHz": 0.084}}}, "structure": {"cell": {"a": 6.415, "b": 7.425, "c": 6.444, "beta": 109.51}, "sites": [["La", "4g", 0.2495, 0.1237, 0.0005], ["La", "4g", 0.2488, 0.3737, 0.4979], ["C", "2e", 0, 0.1344, 0.25], ["O", "2e", 0, 0.6218, 0.25], ["O", "2f", 0.5, 0.3775, 0.25], ["O", "2f", 0.5, 0.8699, 0.25]], "relaxed_in": "r²SCAN", "starting_structure": "a guess, made by putting other elements into another crystal's structure, and relaxing or resizing it with learned potentials"}, "ground_state": {"method": "r²SCAN", "program": "dft", "energy_above_hull_meV_per_atom": 3, "magnetic_order": "none"}, "notes_on_the_results": {"notes": ["At C, O1, O2 and O3, a coarser mesh of k-points may change the gradient by up to a quarter, or by 0.04 × 10²¹ V/m² where it is small.", "At C the asymmetry comes out as 0.29. Only Vzz is given as a value, and it shows only that the gradient is near zero, since in a metal so small a one may be mostly the k-mesh's noise.", "Where the asymmetry is near 1, Vzz's sign and axis say little."]}, "run_times": {"this_property": ["r²SCAN single point with electric field gradients, 2 runs (16 atoms): 15 s (300 k-points) and 27 s (672 k-points) on 16 vCPUs (AMD EPYC)."]}}